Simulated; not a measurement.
{"formula": "Rb2NpS4", "space_group": "I4/mmm", "property": "refractive index and optical absorption", "method": {"name": "r²SCAN+rVV10 by independent particles, moved to HSE06's gap, without excitons, local fields, phonons or spin–orbit coupling", "program": "dft", "known_error": "In our test on PbTe, whose gap spin–orbit coupling nearly closes, this method falsely made it a solar cell of 28% efficiency."}, "notes": ["Spin–orbit coupling, which is left out, splits a partly filled f shell, and may change the gap and this spectrum markedly.", "The onsets share the error of HSE06's gap. We have no test on such magnets, and in our tests on four magnetic dioxides of actinides HSE06 missed the measured gap by 0.3 eV on average.", "The remaining notes are on the crystal's structure and ground state.", "A partly filled 5f shell has several states in r²SCAN, and a calculation can end in one that is up to 0.1 eV per atom above the lowest, with another gap and another ranking of the magnetic orders.", "The ground state's moments on neptunium are the spins alone, without the orbital moments that spin–orbit coupling brings. The real moments on neptunium, and their order, may be quite different, or they may vanish.", "r²SCAN puts the filled 5f levels of neptunium too high and the empty ones too low, so the real gap may be much wider than r²SCAN's.", "The ground state's two gaps alone don't show whether spin–orbit coupling has inverted the bands.", "With spin–orbit coupling a gap in r²SCAN+rVV10 is usually too narrow, unless the bands are inverted, so it needn't be nearer the real one than the gap without.", "r²SCAN+rVV10 can choose the wrong magnetic order, or give one to a crystal that really has none."], "caution": "Some of these results are doubtful; see the notes after them.", "structure": {"cell": {"a": 5.129, "c": 16.317}, "sites": [["Rb", "4e", 0, 0, 0.3545], ["Np", "2a", 0, 0, 0], ["S", "4c", 0, 0.5, 0], ["S", "4e", 0, 0, 0.1497]], "relaxed_in": "r²SCAN+rVV10", "starting_structure": "a calculated one from the Alexandria database"}, "values": {"refractive_index_at_long_wavelengths": 2.73, "electronic_permittivity": 7.44, "refractive_index_at_589_nm": 2.08, "refractive_index_at_589_nm_by_polarisation": {"across c": 1.79, "along c": 2.64}, "birefringence_at_long_wavelengths": 0.291, "birefringence_at_589_nm": 0.873, "abbe_number": null, "onset_of_direct_absorption_at_1_per_μm_eV": 1.24, "onset_above_band_gap_eV": 0.24, "onset_of_direct_absorption_at_10_per_μm_eV": 1.31, "direct_absorption_at_589_nm_per_μm": 19, "efficiency_of_an_ideal_solar_cell_0.5_μm_thick_by_direct_absorption_percent": 25.8}, "ground_state": {"method": "r²SCAN+rVV10", "program": "dft", "energy_above_hull_meV_per_atom": 117, "magnetic_order": "antiferromagnetic"}, "notes_on_the_results": {"notes": ["Spin–orbit coupling takes much of r²SCAN+rVV10's gap, so this spectrum, which lacks it, may be far from the real one.", "Every transition is moved up by 0.65 eV, which makes the least direct gap 1.09 eV, as in HSE06. The band gap in HSE06 is 1.00 eV, and without phonons nothing is absorbed between the two.", "The transition across r²SCAN+rVV10's least direct gap is weak: its Kane energy 2|p|²/m is 0.01 eV, as a mean over polarisations (0.00 across c and 0.04 along c). That is summed over the 2 transitions within about 0.03 eV of the lowest. The first transition at that point whose mean Kane energy is 1 eV or more lies 0.19 eV higher.", "Some polarisation reaches 1 per μm at 1.14 eV, and at 1.24 eV all of them do, a spread of 0.10 eV. By axis, it is first reached at 1.24 eV across c and 1.14 eV along c. In between, the strongest absorption falls back to 1.4 per μm, at 1.24 eV.", "Up to 8 eV, the mean ε₂, smoothed by 0.1 eV, has peaks of 9.3 at 1.7 eV, 4.5 at 3.3 eV, 7.3 at 4.7 eV and 4.9 at 5.7 eV.", "Light of 589 nm lies above the direct gap, so the index there is the real part of a complex one, which we haven't tested and which can change fast with the wavelength. The mean index doesn't rise from 656 nm to 486, where it is 2.21 and 1.84, so it has no Abbe number.", "Sunlight (AM1.5G) offers 48.4 mA/cm² above the band gap of 1.00 eV, of which a film 500 nm thick on a mirror, with no reflection at its front, absorbs 39.8 by direct transitions. With only the radiative loss of a perfect absorber with that gap, a film's efficiency would be 25.8%. That is as uncertain as the absorption near the edge.", "The shift exceeds the gap that it corrects, so the strength of the absorption near the edge is uncertain. Where that absorption is strong, the index is uncertain too, even at long wavelengths. In a magnet one shift for all transitions is crude, and those within an ion's own shell, which colour many such crystals, are missing. With Np, spin–orbit coupling could lower the edge by anything from almost nothing to about 1.2 eV, and no value from this spectrum is corrected for that. If p, d or f levels of Np form a band edge, spin–orbit coupling mixes them, which can brighten a weak or forbidden transition, though not one that parity forbids, and can shrink the spread between polarisations. r²SCAN+rVV10 misplaces the f levels of Np, so the transitions from or to them are unreliable."]}, "run_times": {"this_property": ["HSE06 single point with band energies (14 atoms, 3×3×3 k-mesh, bands at 9 k-points, spin-polarised): 8.9 min on 16 vCPUs (Intel Xeon).", "PBEsol+U single point, 3 runs (14 atoms, 6 k-points, spin-polarised): 28 s to 1.7 min each on 4 vCPUs (Intel Xeon), summing to 3.5 min.", "PBEsol+U search for the lowest filling of the orbitals (14 atoms, 6 k-points, spin-polarised, light settings): 7.2 min on 4 vCPUs (Intel Xeon).", "HSE06 single point, with its SCF unconverged (14 atoms, 3×3×3 k-mesh, spin-polarised): 79 s on 16 vCPUs (Intel Xeon).", "HSE06 single point (14 atoms, 3×3×3 k-mesh, spin-polarised): 2.2 min on 16 vCPUs (AMD EPYC).", "r²SCAN+rVV10 single point with independent-particle optics, 2 runs (14 atoms, 200 k-points, spin-polarised): 30 s (1 k-point for the optics, 43 empty bands) and 5.5 min (99 empty bands, k·p interpolation between the k-points) on 16 vCPUs (AMD EPYC).", "Together these used 5.6 vCPU-hours."]}}